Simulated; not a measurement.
{"material": "amorphous SiO₂/largely crystalline HfO₂ with an oxide layer of 75% Pm and 25% Ce", "family": "dipole layers between amorphous silica and largely crystalline hafnia", "design": {"dopant": "Ce", "codopant": "Pm", "share": 75}, "added_cations_1e14_per_cm2": {"Ce": 1.81, "Pm": 5.44}, "method": "Learned potentials made this structure. NEP89 quenched the two films, and PET-MAD relaxed them, and then, with every mass set to 25 u, melted the middle of the stack at 5000 K, held it at 3200 K for 4.5 ps, cooled it to 1400 K in 9 ps and then to 100 K, and relaxed it. r²SCAN in our DFT code at 500 eV (PAW, Γ point, dipole correction) then relaxed it for up to 12 steps, towards 0.12 eV/Å. Atoms tagged 0 stayed where the potentials put them, and those tagged 2 moved as one body. The undoped stacks' and crystalline oxides' values were calculated beforehand in our DFT code, with the same PAW files. A threshold shift is the vacuum step of a blank, which is the same stack with a layer of HfO₂, less this stack's. The learned potential is poor for open 4f shells, so it melted La in place of Pm, and only the DFT relaxation tells the two apart. There Pm is trivalent, with its 4f electrons held in the core, so their levels are left out of the gap.", "check_against_measurements": "This method missed its check: for six elements, differences between mean shifts were 0.32 V off, where 0.25 was allowed and predicting no change gives 0.44. That supports a large change's direction, and not its size. The other quantities are unchecked. No measured shift was compared for Ce. No measured shift was compared for Pm.", "limits": "There is no silicon channel, gate metal or fixed charge, and the layer was put at the interface by hand. The potentials have no explicit long-range electrostatics. PET-MAD's energies favour large dipoles more than r²SCAN's do, so it probably exaggerates differences between layers. The slab's free faces can set its gap. The melt's height is fixed by an assumed volume for each oxide, which the added thickness mostly repeats.", "note": "This is one small glass. Its step scatters from glass to glass by 0.6 to 1.2 V, depending on the layer, so only the mean of many is a prediction. A state's shares are as our DFT code divides it among the atoms, and another division would give other shares.", "caution": "Some of these results are doubtful; see the notes after them.", "zero_of_the_shifts": "The blank only adds HfO₂ to HfO₂, which should shift nothing, yet its vacuum step lies 0.26 ± 0.05 V from that of the stack with no layer, for an unknown cause. So the zero of these shifts is unsure by about that much, and those from the blank were mostly more negative than the measured ones.", "threshold_shift_of_all_cells_V": {"mean": -0.546, "standard_error": 0.064, "cells": 127, "mean_from_the_stack_with_no_layer": -0.279}, "r2SCAN": {"vacuum_step_hafnia_less_silica_eV": -1.216, "slab_gap_eV": 1.919, "highest_filled_state_shares": {"O": 0.95, "Si": 0.0, "Hf": 0.04, "Pm": 0.0, "Ce": 0.0}, "lowest_empty_state_shares": {"O": 0.05, "Si": 0.0, "Hf": 0.0, "Pm": 0.0, "Ce": 0.95}, "threshold_shift_V": -0.787, "largest_force_left_eV_per_angstrom": 0.071, "dopants": {"Ce": {"effective_coordination_number": 4.66, "oxygen_bond_angstrom": 2.223, "share_of_its_oxygens_on_Si": 0.18, "share_of_its_oxygens_on_Hf": 0.64}, "Pm": {"effective_coordination_number": 5.61, "oxygen_bond_angstrom": 2.383, "share_of_its_oxygens_on_Si": 0.69, "share_of_its_oxygens_on_Hf": 0.27}}, "Si_O_Si_bridges": 39, "oxygens_on_one_Si": 18, "O_O_bonds": 0}, "structure_from_the_learned_potentials": {"cell_angstrom": [10.5, 10.5, 30.0], "elements": "O O Si O Si Si Si O O O O Si O O O O O O O Si O Si O Si O Si Si O O Si O Si O O O O O Si O O Si O Si Si O O Si O O O O Si Si O O O Si O Si O O O O O O O O Si O Si Si O Hf O O Hf O Hf O O Hf O Hf O O O O O Hf Hf O O Hf O O O O Hf O O Hf O O O O O O O Hf Hf O O O O Hf O Hf O Hf Hf O O Hf Hf Hf O O Hf O O Hf O Hf O O O O Hf O Hf O O O O O Pm O Ce Pm O O Pm Pm O O O Ce O O O O Pm O Pm O", "tags": "011100011011011010010101011011011011110001000101111110110001100010011101221111111222212112211211212112111122122121222221122211212222211122112121111111111111111111111", "positions_angstrom": [[1.367, 3.552, 9.16], [2.44, 4.958, 11.081], [6.779, 5.026, 9.718], [4.755, 8.447, 13.24], [2.68, 0.043, 7.365], [1.785, 3.06, 7.663], [7.221, 2.867, 6.048], [1.338, 5.362, 17.314], [8.804, 9.162, 11.08], [1.906, 1.447, 7.596], [6.227, 9.665, 11.463], [5.992, 8.65, 14.413], [5.672, 4.278, 8.752], [6.534, 1.458, 19.051], [5.805, 7.94, 15.872], [3.459, 10.0, 8.711], [1.99, 6.972, 13.481], [0.466, 3.497, 6.738], [2.461, 7.602, 8.69], [10.332, 1.855, 12.403], [6.526, 1.433, 5.647], [10.394, 9.06, 17.382], [8.234, 2.994, 7.401], [7.542, 10.075, 10.631], [9.153, 5.465, 6.671], [7.441, 2.455, 11.462], [3.567, 2.687, 14.911], [6.089, 9.77, 6.881], [7.796, 1.149, 10.6], [4.718, 9.436, 11.94], [8.081, 5.749, 8.989], [10.396, 9.536, 10.964], [3.312, 2.494, 10.766], [5.876, 3.805, 6.261], [0.319, 1.321, 13.85], [0.628, 8.685, 12.152], [6.172, 6.11, 10.733], [1.958, 3.497, 10.696], [10.291, 7.312, 7.984], [7.688, 7.738, 7.459], [4.943, 3.433, 7.572], [5.684, 10.214, 14.8], [8.811, 6.591, 7.792], [9.366, 3.856, 6.518], [3.839, 0.305, 6.217], [3.866, 8.485, 10.876], [5.399, 0.698, 6.613], [9.997, 6.203, 12.33], [0.794, 2.975, 11.716], [6.972, 5.137, 15.064], [7.277, 8.077, 13.699], [0.454, 7.238, 13.064], [5.499, 4.765, 14.521], [5.242, 8.067, 8.671], [7.495, 3.866, 10.671], [10.271, 7.742, 14.476], [3.756, 8.474, 9.242], [8.5, 3.417, 5.129], [6.584, 8.789, 8.049], [5.874, 2.181, 11.921], [6.82, 6.682, 19.429], [1.533, 9.385, 7.068], [3.312, 3.668, 7.362], [7.314, 9.8, 9.097], [3.981, 0.351, 12.162], [0.505, 9.265, 9.461], [5.182, 1.82, 7.804], [4.404, 10.376, 15.844], [4.242, 5.76, 14.716], [4.248, 1.98, 11.996], [1.046, 8.33, 8.247], [10.497, 0.598, 11.338], [8.477, 9.729, 23.337], [4.979, 0.665, 24.864], [8.553, 6.921, 21.116], [1.58, 0.275, 19.686], [1.417, 9.458, 21.229], [4.919, 5.515, 19.507], [8.472, 9.44, 21.029], [8.174, 5.866, 17.514], [10.26, 2.808, 20.721], [10.224, 5.597, 23.055], [1.472, 4.478, 23.341], [3.227, 0.341, 23.052], [3.225, 5.589, 23.046], [8.844, 8.52, 17.205], [10.227, 0.346, 23.044], [6.547, 9.124, 18.875], [1.468, 5.468, 19.41], [6.727, 7.065, 24.437], [1.475, 0.663, 24.865], [1.464, 6.944, 20.912], [4.856, 0.224, 19.329], [1.472, 3.106, 24.815], [5.012, 4.193, 21.189], [3.154, 9.429, 19.254], [4.972, 3.107, 24.819], [8.537, 5.491, 19.661], [3.224, 3.063, 22.859], [8.751, 2.464, 12.482], [6.686, 2.772, 20.721], [8.474, 5.917, 24.871], [5.07, 3.336, 15.319], [1.438, 4.219, 21.13], [5.313, 6.066, 17.56], [3.261, 4.227, 19.258], [10.225, 8.32, 22.858], [6.726, 8.318, 22.854], [6.753, 8.193, 20.783], [10.226, 7.067, 24.443], [4.976, 5.916, 24.86], [3.171, 6.712, 19.058], [10.227, 3.07, 22.857], [9.558, 4.185, 15.97], [3.227, 7.062, 24.434], [3.226, 8.315, 22.85], [10.228, 1.814, 24.439], [6.728, 0.346, 23.047], [6.727, 1.812, 24.442], [3.251, 2.847, 20.739], [0.077, 1.503, 19.046], [8.477, 0.664, 24.865], [1.476, 9.729, 23.336], [3.226, 1.812, 24.443], [10.205, 8.069, 20.741], [3.14, 1.459, 19.142], [8.476, 8.359, 24.81], [3.201, 8.044, 20.717], [4.975, 8.357, 24.808], [8.478, 3.105, 24.812], [4.976, 4.474, 23.34], [6.727, 5.593, 23.049], [8.476, 4.481, 23.342], [10.184, 6.67, 19.16], [8.496, 1.73, 20.68], [8.494, 4.178, 21.226], [1.478, 8.357, 24.809], [4.977, 9.728, 23.336], [5.058, 9.494, 21.112], [6.892, 7.488, 17.506], [1.478, 5.916, 24.866], [6.759, 4.152, 19.206], [6.721, 3.067, 22.862], [0.982, 7.993, 16.859], [5.69, 4.73, 12.927], [1.287, 9.768, 14.589], [2.327, 3.364, 15.602], [10.098, 6.184, 16.354], [7.274, 3.642, 16.86], [1.513, 1.681, 21.128], [4.937, 1.672, 20.906], [0.449, 2.603, 16.748], [7.752, 6.109, 12.649], [8.584, 1.794, 17.239], [3.619, 2.747, 13.278], [4.91, 0.188, 17.306], [8.424, 0.46, 18.83], [0.253, 10.45, 16.626], [3.327, 9.157, 15.7], [0.034, 9.36, 19.017], [10.16, 4.124, 19.164], [3.839, 6.119, 12.257], [4.913, 6.958, 20.94], [3.312, 6.886, 16.503], [3.479, 1.095, 15.256]]}, "structure_after_r2SCAN": {"cell_angstrom": [10.5, 10.5, 30.0], "elements": "O O Si O Si Si Si O O O O Si O O O O O O O Si O Si O Si O Si Si O O Si O Si O O O O O Si O O Si O Si Si O O Si O O O O Si Si O O O Si O Si O O O O O O O O Si O Si Si O Hf O O Hf O Hf O O Hf O Hf O O O O O Hf Hf O O Hf O O O O Hf O O Hf O O O O O O O Hf Hf O O O O Hf O Hf O Hf Hf O O Hf Hf Hf O O Hf O O Hf O Hf O O O O Hf O Hf O O O O O Pm O Ce Pm O O Pm Pm O O O Ce O O O O Pm O Pm O", "tags": "011100011011011010010101011011011011110001000101111110110001100010011101221111111222212112211211212112111122122121222221122211212222211122112121111111111111111111111", "positions_angstrom": [[1.367, 3.552, 9.16], [2.581, 5.026, 11.021], [6.763, 5.064, 9.713], [4.832, 8.498, 13.164], [2.68, 0.043, 7.365], [1.785, 3.06, 7.663], [7.221, 2.867, 6.048], [1.894, 5.754, 17.111], [8.834, 9.327, 11.094], [1.906, 1.447, 7.596], [6.223, 9.809, 11.408], [6.15, 8.784, 14.222], [5.672, 4.278, 8.752], [6.925, 1.715, 18.833], [6.062, 8.186, 15.733], [3.459, 10.0, 8.711], [2.03, 7.091, 13.321], [0.466, 3.497, 6.738], [2.461, 7.602, 8.69], [10.418, 1.939, 12.344], [6.526, 1.433, 5.647], [10.72, 9.22, 17.16], [8.234, 2.994, 7.401], [7.558, 10.182, 10.596], [9.153, 5.465, 6.671], [7.484, 2.509, 11.44], [3.677, 2.864, 14.847], [6.089, 9.77, 6.881], [7.818, 1.256, 10.495], [4.734, 9.515, 11.891], [8.081, 5.749, 8.989], [10.421, 9.656, 10.932], [3.361, 2.534, 10.712], [5.876, 3.805, 6.261], [0.416, 1.385, 13.796], [0.664, 8.83, 12.128], [6.173, 6.187, 10.698], [2.037, 3.579, 10.672], [10.291, 7.312, 7.984], [7.688, 7.738, 7.459], [4.943, 3.433, 7.572], [5.854, 10.379, 14.509], [8.811, 6.591, 7.792], [9.366, 3.856, 6.518], [3.839, 0.305, 6.217], [3.872, 8.519, 10.872], [5.399, 0.698, 6.613], [9.975, 6.333, 12.22], [0.874, 3.098, 11.73], [7.104, 5.293, 14.828], [7.368, 8.129, 13.456], [0.474, 7.33, 12.935], [5.566, 4.944, 14.437], [5.242, 8.067, 8.671], [7.507, 3.954, 10.712], [10.385, 7.817, 14.397], [3.756, 8.474, 9.242], [8.5, 3.417, 5.129], [6.584, 8.789, 8.049], [5.925, 2.216, 11.906], [7.243, 6.956, 19.19], [1.533, 9.385, 7.068], [3.312, 3.668, 7.362], [7.314, 9.8, 9.097], [3.968, 0.413, 12.141], [0.505, 9.265, 9.461], [5.182, 1.82, 7.804], [4.643, 10.563, 15.644], [4.361, 5.999, 14.648], [4.293, 2.046, 11.956], [1.046, 8.33, 8.247], [10.594, 0.722, 11.25], [8.904, 10.031, 23.079], [5.406, 0.967, 24.606], [8.982, 7.215, 20.866], [1.98, 0.594, 19.388], [1.826, 9.774, 20.956], [5.348, 5.794, 19.297], [8.898, 9.742, 20.75], [8.573, 6.102, 17.247], [10.674, 3.106, 20.431], [10.651, 5.899, 22.797], [1.899, 4.78, 23.083], [3.654, 0.643, 22.794], [3.652, 5.89, 22.788], [9.162, 8.751, 17.053], [10.654, 0.648, 22.786], [6.948, 9.393, 18.641], [1.901, 5.756, 19.205], [7.153, 7.366, 24.179], [1.901, 0.965, 24.607], [1.887, 7.239, 20.678], [5.26, 0.499, 19.09], [1.899, 3.407, 24.557], [5.462, 4.479, 20.939], [3.548, 9.71, 18.997], [5.398, 3.409, 24.561], [8.966, 5.779, 19.419], [3.651, 3.365, 22.601], [8.813, 2.482, 12.445], [7.1, 3.047, 20.474], [8.9, 6.219, 24.613], [5.154, 3.552, 15.268], [1.862, 4.504, 20.891], [5.726, 6.265, 17.344], [3.691, 4.527, 19.048], [10.652, 8.622, 22.6], [7.152, 8.62, 22.596], [7.173, 8.476, 20.533], [10.653, 7.369, 24.185], [5.402, 6.217, 24.602], [3.618, 7.015, 18.852], [10.654, 3.372, 22.599], [9.804, 4.338, 15.7], [3.653, 7.364, 24.176], [3.652, 8.616, 22.592], [10.654, 2.115, 24.181], [7.154, 0.648, 22.789], [7.153, 2.113, 24.184], [3.669, 3.122, 20.491], [0.467, 1.79, 18.684], [8.904, 0.965, 24.607], [1.902, 10.03, 23.078], [3.653, 2.114, 24.185], [10.634, 8.365, 20.488], [3.579, 1.742, 18.912], [8.902, 8.661, 24.552], [3.624, 8.355, 20.477], [5.402, 8.658, 24.55], [8.904, 3.407, 24.554], [5.402, 4.776, 23.082], [7.153, 5.895, 22.791], [8.903, 4.782, 23.084], [10.61, 6.982, 18.894], [8.926, 2.022, 20.392], [8.91, 4.465, 20.972], [1.905, 8.659, 24.551], [5.404, 10.03, 23.078], [5.465, 9.787, 20.861], [7.282, 7.739, 17.285], [1.905, 6.218, 24.608], [7.203, 4.415, 18.943], [7.148, 3.368, 22.604], [1.332, 8.232, 16.541], [5.666, 4.852, 12.838], [1.514, 9.653, 14.433], [2.374, 3.502, 15.454], [10.587, 6.236, 16.17], [7.636, 3.994, 16.65], [1.898, 1.975, 20.836], [5.351, 1.96, 20.691], [0.468, 2.411, 16.008], [7.739, 6.13, 12.548], [8.801, 2.016, 16.922], [3.7, 2.861, 13.215], [5.267, 0.341, 17.068], [8.807, 0.73, 18.57], [0.482, 10.574, 16.301], [3.568, 9.334, 15.504], [0.454, 9.626, 18.742], [10.594, 4.479, 18.94], [3.908, 6.24, 12.229], [5.347, 7.258, 20.713], [3.727, 7.203, 16.468], [3.652, 1.282, 15.214]]}, "notes_on_the_results": {"known_limit": "Where our DFT code holds a lanthanide's 4f shell in the core, it uses pslibrary's PAW files with an added f projector. That projector was set by agreement with VASP, so a repeat in VASP isn't wholly independent. "}, "run_times": ["melt and quench of 2 cells with the learned potential PET-MAD, 64 runs (165 atoms): 2,588 to 6,067 s each on 4 vCPUs (AMD EPYC, Intel Xeon).", "r²SCAN relaxation in our DFT code, 128 runs (165 atoms): 529 to 2,604 s each on 16 vCPUs (AMD EPYC, Intel Xeon).", "HSE06 single point in our DFT code, 4 runs (165 atoms): 817 to 1,322 s each on 16 vCPUs (AMD EPYC, Intel Xeon)."]}